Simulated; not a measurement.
{"formula": "CaVSiO5", "space_group": "C2/c", "property": "altermagnetism and spin splitting", "method": {"name": "r²SCAN+U (U = 1 eV on V)", "program": "dft", "known_error": "Its classing of a given order agreed with a second analysis for all 137 antiferromagnets in our tests, so it is as sure as the calculated order and structure."}, "notes": ["These values belong to the calculated collinear order, which may well not be the real one, and another order would have others.", "The remaining notes are on the crystal's structure and ground state.", "r²SCAN+U can choose the wrong magnetic order, or give one to a crystal that really has none.", "A U can give moments to a compound with one d electron that really has none, as it does the metal SrVO₃, and VO₂, whose ions really pair."], "caution": "The crystal's structure or ground state is in some doubt; see the notes after the results.", "values": {"is_altermagnet": false, "largest_spin_moment_within_a_sphere_μB": 0.79, "best_other_order_less_best_altermagnet_meV_per_magnetic_atom": -6.2}, "structure": {"cell": {"a": 6.534, "b": 8.67, "c": 6.91, "beta": 113.41}, "sites": [["Ca", "4e", 0, 0.3318, 0.25], ["V", "4a", 0, 0, 0], ["Si", "4e", 0, 0.6822, 0.25], ["O", "4e", 0, 0.0637, 0.25], ["O", "8f", 0.1037, 0.2111, 0.6155], ["O", "8f", 0.1854, 0.4346, 0.911]], "relaxed_in": "r²SCAN+U (U = 1 eV on V)", "starting_structure": "a calculated one from the Materials Project"}, "ground_state": {"method": "r²SCAN+U", "program": "dft", "energy_above_hull_meV_per_atom": 0, "magnetic_order": "antiferromagnetic", "kind_of_order_is_decided_in_this_method": false}, "notes_on_the_results": {"notes": ["In the calculated order, spins are parallel out to 3.46 Å, and opposed in all of the V–V pairs at 5.43 Å and in all at 5.69 Å. The real crystal's pattern can be another.", "It isn't an altermagnet, since a translation takes one spin's atoms to the other's, which makes the two spins' bands the same at every k-point. Of the orders that were searched, the best altermagnet lies 6.2 meV per V higher. That compares the best order of each sort on the structure and k-points of the search's rougher runs, and so leaves out what each gains by relaxing.", "The remaining notes are on the crystal's structure and ground state.", "The magnetic order is undecided, since the lowest states are too close to rank with confidence.", "The gap depends on the order: in r²SCAN+U and on the same k-points, another state, with a net moment of 1.0 μB per formula unit, has a gap that is 0.28 eV narrower."]}}